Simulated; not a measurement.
{"formula": "PbSe", "space_group": "Fm-3m", "property": "the bulk modulus, at the volume where the RPA's energy is least", "method": {"name": "the RPA on the bulk modulus, starting from the crystal as relaxed in r²SCAN+rVV10", "program": "VASP 6.6.1; our DFT code", "by_quantity": ["bulk modulus: RPA"], "in_general": "Exact exchange plus correlation in the random-phase approximation (RPA), on r²SCAN's orbitals, at five volumes, without vibrations. The ground state's own method gives the curve's shape. Against measurements listed by Goldzak et al. (2022) and Levämäki et al. (2014), it missed on average by 2% for seven simple insulators, 4% for ten nonmagnetic transition metals and 7% for five soft metals. r²SCAN missed by 3, 8 and 6%. VASP gives the exchange and correlation energies, or our DFT code for a soft metal, and in a check the other repeats them. Our own scripts choose the cells, combine and extrapolate the runs, and fit the curve.", "caveats": ["The error is judged from the energies' scatter and their changes with the settings, and from the error of the volume, on which a modulus depends steeply. It leaves out the RPA's own error."]}, "notes": ["VASP calculated the energy by the RPA, with exact exchange, on r²SCAN's orbitals, at 27.53, 29.30, 31.19, 33.20 and 35.35 Å³ per atom.", "The error is judged from the energies' scatter and their changes with the settings, and from the error of the volume, on which a modulus depends steeply. It leaves out the RPA's own error. The calculations went as far as 125 k-points."], "values": {"bulk_modulus_by_the_RPA_in_GPa": 56}, "structure": {"cell": {"a": 6.14}, "sites": [["Pb", "4a", 0, 0, 0], ["Se", "4b", 0.5, 0.5, 0.5]], "relaxed_in": "r²SCAN+rVV10", "starting_structure": "a measured one from the Crystallography Open Database"}, "notes_on_the_results": {"notes": ["Bulk modulus by the RPA: 56 ± 4 GPa, at zero pressure and without vibrations. That is at 29.04 Å³ per atom, where its energy is least.", "From the same cells r²SCAN+rVV10 gives 54 GPa, at its own 28.94 Å³ per atom. The two methods' own moduli differ by no more than the error, so this doesn't settle which is the larger.", "At those volumes the RPA's energy lies 12, 0, 21, 80 and 165 meV per atom above the lowest of them, and r²SCAN+rVV10's figures are 12, 0, 25, 82 and 166.", "r²SCAN+rVV10's curve is scaled and tilted to fit the RPA's energies, which scatter about it by 1.7 meV per atom. The symmetry is kept, so nothing here tests whether the crystal is stable."], "on_the_method": {"uncertainty_of_the_calculation": {"bulk modulus": "3.3 GPa"}}}, "run_times": {"this_calculation": ["Our DFT code, r²SCAN+rVV10 relaxation in a fixed cell, 8 runs (2 atoms, 9×9×9 k-mesh, 1 step): 3 to 7 s each on 4 vCPUs, summing to 36 s."]}}